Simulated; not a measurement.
{"formula": "Tl2UPuS4", "space_group": "P2/m", "property": "band gap", "method": {"name": "HSE06, without phonons or spin–orbit coupling", "program": "dft", "known_error": "We have no test on such magnets, and in our tests on four magnetic dioxides of actinides HSE06 missed the measured gap by 0.3 eV on average."}, "notes": ["Whether the gap is direct is judged in the zone of the magnetic cell, which is twice as large as the crystal's primitive cell and folds its bands.", "Spin–orbit coupling, which is left out, may narrow or close this gap.", "In our tests on 202 insulators with thallium, it took 0.15 eV off the gap in the median, and up to 1.0.", "HSE06 with spin–orbit coupling isn't set up here for magnets.", "The remaining notes are on the crystal's structure and ground state.", "A partly filled 5f shell has several states in r²SCAN, and a calculation can end in one that is up to 0.1 eV per atom above the lowest, with another gap and another ranking of the magnetic orders.", "The ground state's moments on uranium and plutonium are the spins alone, without the orbital moments that spin–orbit coupling brings. The real moments on uranium and plutonium, and their order, may be quite different, or they may vanish.", "r²SCAN+rVV10 can give a metal moments that are too large, or that the real one lacks, and can choose the wrong order."], "caution": "Some of these results are doubtful; see the notes after them.", "structure": {"cell": {"a": 7.098, "b": 4.078, "c": 7.816, "beta": 107.74}, "sites": [["Tl", "1a", 0, 0, 0], ["Tl", "1e", 0.5, 0.5, 0], ["U", "1f", 0, 0.5, 0.5], ["Pu", "1g", 0.5, 0, 0.5], ["S", "2m", 0.2317, 0, 0.7031], ["S", "2n", 0.2635, 0.5, 0.2973]], "relaxed_in": "r²SCAN+rVV10", "starting_structure": "a calculated one from the Alexandria database"}, "values": {"band_gap_eV": 0.76, "gap_type": "direct", "least_direct_gap_eV": 0.76, "band_gap_with_spin_orbit_eV": null}, "ground_state": {"method": "r²SCAN+rVV10", "program": "dft", "energy_above_hull_meV_per_atom": 32, "band_gap_eV": 0.0, "band_gap_with_spin_orbit_eV": 0.0, "magnetic_order": "antiferromagnetic", "kind_of_order_is_decided_in_this_method": false}, "notes_on_the_results": {"notes": ["HSE06's state is the lower of two that were found with the d or f orbitals filled differently, by 4 meV per atom.", "The structure was relaxed as a metal's, since r²SCAN+rVV10 leaves it no gap.", "The remaining notes are on the crystal's structure and ground state.", "The magnetic order is undecided, since the lowest states are too close to rank with confidence.", "r²SCAN puts the filled 5f levels of uranium and plutonium too high and the empty ones too low, which can close a gap.", "Spin–orbit coupling takes the ground state's density of states at the Fermi level from 0.32 to 0.18 per eV per atom."]}, "run_times": {"this_property": ["HSE06 single point with band energies, 3 runs (16 atoms, 40 k-points, spin-polarised): from 36 min to 54 min (both of those: bands at 6 k-points) on 32 vCPUs (Intel Xeon), summing to 2.2 h.", "PBEsol+U single point, with its SCF unconverged (16 atoms, 6 k-points, spin-polarised): 5.3 min on 4 vCPUs (Intel Xeon).", "PBEsol+U single point, 2 runs (16 atoms, 6 k-points, spin-polarised): 26 s to 7.2 min each on 4 vCPUs (Intel Xeon).", "PBEsol+U search for the lowest filling of the orbitals (16 atoms, 6 k-points, spin-polarised, light settings): 6.0 min on 4 vCPUs (Intel Xeon).", "Together these used 73 vCPU-hours."]}}